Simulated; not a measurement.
{"formula": "TiTaRh2", "space_group": "P4/mmm", "property": "electric field gradients and quadrupole couplings", "method": {"name": "r²SCAN", "program": "dft", "known_error": "In our tests on 74 crystals, 83 quadrupole couplings of various elements lay typically 10% from the measured ones, and within 25% four times in five, though small ones can be far off."}, "notes": ["The gradients are for atoms at rest. Vzz is the tensor's principal value of largest size. A coupling is the size of eQVzz/h, for the isotope's tabulated quadrupole moment Q (Stone, IAEA, INDC(NDS)-0833, 2021).", "Spin–orbit coupling is left out, which can move the gradients at and beside Ta. In our tests it moved some heavy elements' by next to nothing, and Bi's in Bi₂Se₃ by over half."], "caution": "Some of these results are doubtful; see the notes after them.", "structure": {"cell": {"a": 2.919, "c": 7.106}, "sites": [["Ti", "1a", 0, 0, 0], ["Ta", "1b", 0, 0, 0.5], ["Rh", "2h", 0.5, 0.5, 0.2236]], "relaxed_in": "r²SCAN", "starting_structure": "a calculated one from the Alexandria database"}, "values": {"sites": {"Ti": {"Vzz_1e21_V_per_m2": 1.4, "asymmetry": 0.0, "Vzz_axis": "along c", "isotope": "49Ti", "quadrupole_coupling_size_MHz": 8.38, "highest_NQR_line_MHz": 1.8}, "Ta": {"Vzz_1e21_V_per_m2": -4.44, "asymmetry": 0.0, "isotope": "181Ta", "quadrupole_coupling_size_MHz": 341, "highest_NQR_line_MHz": 73.0}, "Rh": {"Vzz_1e21_V_per_m2": -2.36, "asymmetry": 0.0}}}, "ground_state": {"method": "r²SCAN", "program": "dft", "energy_above_hull_meV_per_atom": 13, "magnetic_order": "none"}, "notes_on_the_results": {"notes": ["At Ta and Rh, a coarser mesh of k-points may change the gradient by up to a quarter, or by 0.04 × 10²¹ V/m² where it is small."]}, "run_times": {"this_property": ["r²SCAN single point with electric field gradients (4 atoms, 15,884 k-points): 17 s on 16 vCPUs (AMD EPYC).", "r²SCAN single point with electric field gradients (4 atoms, 6,272 k-points): 22 s on 4 vCPUs (AMD EPYC).", "Together these used 6.0 vCPU-minutes."]}}